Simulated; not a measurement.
{"formula": "Hf2SnN", "space_group": "P6_3/mmc", "property": "orbital make-up of the electronic states", "method": {"name": "r²SCAN, with Löwdin's projections of the states", "program": "our DFT code", "known_error": "In our tests on 61 crystals, our DFT code and VASP agreed within 0.05 eV on a centre and 1 point on a share nine times in ten, but another choice of orbitals often changes a share by 10 to 60% of itself, and typically moves a centre by 0.1 eV, or by 0.3 for an early metal's d and 0.7 for a metal's p."}, "notes": ["Our DFT code projects the states on free atoms' orbitals, made orthogonal by Löwdin's method, and our own script averages over energy, so counts and shares are approximate.", "A shell's centre is the mean energy of the middle 80% of its filled states, over all its element's atoms, and its marks are the means around their 10% and 90% points. Its count includes its share of the bonds, so a formally empty shell has one too.", "What a shell has below the lowest energy that is counted, as in the 2s bands of N, O and F, is left out, so its count can be short.", "Energies are from the Fermi level, and states are counted down to −12 eV, or −17 for Sn 5s. A shell may have gaps between its marks, so its centre is a mean and needn't be a level. Weight in a distant band can pull a mark far out, and the centre too.", "Densities of states are of both spins, and are converged to about 5%, except beside narrow peaks and in dips. Those at the Fermi level are averaged over about 0.1 eV, so beside a steep edge they take in its tail.", "The rest of the states lies in shells that aren't named, such as most elements' outer s, or in no orbital, as between the atoms. Most metals' empty p shells aren't projected on, so their neighbours' counts and shares take in part of that weight.", "These states are calculated without spin–orbit coupling, which would split Hf 5d and Sn 5p."], "structure": {"cell": {"a": 3.252, "c": 14.503}, "sites": [["Hf", "4f", "1/3", "2/3", 0.5861], ["Sn", "2c", "1/3", "2/3", 0.25], ["N", "2a", 0, 0, 0]], "relaxed_in": "r²SCAN", "starting_structure": "a calculated one, made by putting other elements into a structure from the Materials Project or the Crystallography Open Database and relaxing it with the learned potential PET-OMat"}, "values": {"filled_shells": {"Hf 5d": {"electrons_per_atom": 2.9, "centre_eV": -3.41, "lower_mark_eV": -7.2, "upper_mark_eV": -0.6}, "Sn 5s": {"electrons_per_atom": 1.3, "centre_eV": -8.23, "lower_mark_eV": -11.0, "upper_mark_eV": -4.0}, "Sn 5p": {"electrons_per_atom": 2.7, "centre_eV": -3.91, "lower_mark_eV": -8.3, "upper_mark_eV": -1.5}, "N 2p": {"electrons_per_atom": 4.0, "centre_eV": -6.09, "lower_mark_eV": -7.3, "upper_mark_eV": -4.8}}, "states_at_the_fermi_level_per_eV_per_atom": 0.37, "mean_states_per_eV_per_atom_in_ranges_from_the_fermi_level": {"−1.5 to 0 eV": 0.33, "−0.3 to 0 eV": 0.37, "0 to 0.3 eV": 0.37, "0 to 1.5 eV": 0.54}, "shares_at_the_fermi_level_percent": {"Hf 5d": 73, "Sn 5p": 12, "N 2p": 7, "Sn 5s": 3, "the rest": 5}, "states_at_the_fermi_level_per_eV_per_atom_of_its_element": {"Hf 5d": 0.55, "Sn 5s": 0.04, "Sn 5p": 0.18, "N 2p": 0.1}}, "ground_state": {"method": "r²SCAN", "program": "our DFT code", "energy_above_hull_meV_per_atom": 65, "magnetic_order": "none"}, "notes_on_the_results": {"notes": ["Within 1.5 eV of the Fermi level the density of states, per eV and atom and averaged over about 0.1 eV, is highest (0.74) at +1.25 eV. Within 1.5 eV of the Fermi level it is lowest (0.25) at the lower end of that range."]}, "run_times": {"this_property": ["Our DFT code, r²SCAN single point with density of states (8 atoms, 507 k-points, 2,645-point k-mesh for the density of states): 71 s on 4 vCPUs (Intel Xeon)."]}}